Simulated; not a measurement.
{"formula": "La3SbI3", "space_group": "I4_132", "property": "optical response and colour of a metal", "method": {"name": "r²SCAN+rVV10", "program": "dft", "known_error": "In our tests on 21 metals, its reflectance near 633 nm missed the measured one by 4 percentage points in the median, but by 19 to 28 in copper, TiN and AuAl₂, and in an earlier test by 38 in VN."}, "notes": ["The spectrum is that of independent particles, without local fields or spin–orbit coupling. The free electrons' damping isn't calculated, but taken as 0.1 eV. The transitions between bands are smeared by 0.1 eV, and their lifetimes, which would smooth peaks and dips, are left out.", "A reflectance is a flat surface's at normal incidence, and the colour is that of its mirror reflection in daylight. They and ε are means over polarisations. The film is free-standing and has that mean ε, and the sunlight is AM1.5G. The sphere is far smaller than the wavelength, and a value for a range is a mean over photon energy. The dip is the lowest clear local minimum from 390 to 750 nm, and its place is only rough.", "r²SCAN+rVV10 misplaces the f levels of La, so the transitions from or to them are unreliable.", "The lowest plasmon is taken as the first energy at which ε₁ rises through zero with an ε₂ under 2, or under 5 if that zero is sharp. The strongest peak of energy loss can lie far higher. Over 8 eV ε₁ often grazes zero, so the plasmon can be many eV wide, and another zero could have counted. Its energy hasn't been tested against measurement."], "values": {"unscreened_plasma_energy_of_free_electrons_eV": 1.56, "lowest_plasmon_eV": 9.8, "interband_onset_eV": null, "reflectance_percent": {"450 nm": 15, "550 nm": 15, "633 nm": 18, "650 nm": 18}, "permittivity_at_633_nm": {"ε1": 1.8, "ε2": 3.4}, "dip_in_reflectance": {"wavelength_nm": 510, "reflectance_percent": 13}, "interband_ε2": {"0.5 eV": 49, "0.75 eV": 29, "1 eV": 13, "1.25 eV": 6.2, "1.5 eV": 3.8, "2 eV": 3.5, "3 eV": 2.6, "5 eV": 3.9}, "colour_CIELAB": {"L*": 47, "a*": 8, "b*": 2, "C*": 8}, "sunlight_absorbed_by_an_opaque_piece_percent": 64, "daylight_through_a_10_nm_film_percent": 74, "absorption_of_a_small_sphere_in_water_um2_per_um3": {"400 to 700 nm": 15, "700 to 1350 nm": 21}, "mean_interband_ε2_from_800_to_2500_nm": 17}, "structure": {"cell": {"a": 12.843}, "sites": [["La", "24g", 0.125, 0.1164, 0.3664], ["Sb", "8a", 0.125, 0.125, 0.125], ["I", "24h", 0.125, 0.3843, 0.8657]], "relaxed_in": "r²SCAN+rVV10", "starting_structure": "a measured one from the Crystallography Open Database"}, "ground_state": {"method": "r²SCAN+rVV10", "program": "dft", "energy_above_hull_meV_per_atom": 2, "magnetic_order": "none"}, "notes_on_the_results": {"notes": ["The mean ε₁ first rises through zero at 0.28 eV, but with an ε₂ of 73 that is too damped to count as a plasmon. The lowest zero that is sharp, or has little loss, is the plasmon at 9.80 eV.", "Up to 8 eV, the mean ε₂ of the transitions between bands has local peaks of 5.4 at 4.0 eV, 6.9 at 5.6 eV and 7.8 at 7.0 eV. It is already over 1 at 0.3 eV, the lowest energy that is looked at, so no onset is given. A clear window, in which it stays under 1 just above the plasmon, is looked for only where the plasmon lies under 5 eV.", "Between 0.5 and 5 eV, a small sphere of it in water absorbs with its most prominent peak at 1.50 eV, where its cross-section for each volume is 37 μm² per μm³ and ε is −2.2 + 3.9i. The sphere's plasmon needs ε₁ near −3.5 and a small ε₂."]}, "run_times": {"this_property": ["r²SCAN+rVV10 single point with independent-particle optics (28 atoms, 4×4×4 k-mesh, 620 bands, k·p interpolation between the k-points): 96 s on 16 vCPUs (AMD EPYC)."]}}